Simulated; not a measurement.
{"formula": "SrZn2P2", "space_group": "I4/mmm", "property": "effective masses", "method": {"name": "r²SCAN without spin–orbit coupling or phonons, as the bare bands' conductivity masses, averaged over each edge's carriers at 300 K", "program": "The DFT code and BoltzTraP2 26.3.1"}, "notes": ["A carrier's mass is the harmonic mean over directions.", "The distance to the next band is the least at one k-point, among the states within 0.1 eV of the edge.", "Coordinates of k are in the reciprocal axes of the conventional cell."], "caution": "Some of these results are doubtful; see the notes after them.", "values": {"electron_mass_mₑ": 0.29, "electron_masses_by_direction_mₑ": {"in the ab plane": 0.21, "along c": 1.2}, "electron_density_of_states_mass_mₑ": 0.37, "effective_density_of_conduction_states_at_300_K_per_cm3": 5.6e+18, "conduction_bottom_at": "zone-boundary point k = (0, 0, 1)", "distance_to_the_next_conduction_band_eV": 0.78, "hole_mass_mₑ": 0.41, "hole_masses_by_direction_mₑ": {"in the ab plane": 1.5, "along c": 0.17}, "hole_density_of_states_mass_mₑ": 0.71, "effective_density_of_valence_states_at_300_K_per_cm3": 1.5e+19, "valence_top_at": "Γ", "distance_to_the_next_valence_band_eV": 0.25}, "structure": {"cell": {"a": 3.924, "c": 12.994}, "sites": [["Sr", "2a", 0, 0, 0], ["Zn", "4d", 0, 0.5, 0.25], ["P", "4e", 0, 0, 0.364]], "relaxed_in": "r²SCAN", "starting_structure": "a calculated one from the Alexandria database"}, "ground_state": {"method": "r²SCAN", "program": "dft", "energy_above_hull_meV_per_atom": 87, "magnetic_order": "none"}, "notes_on_the_results": {"notes": ["The gap of these bands, 0.52 eV, is well under HSE06's with spin–orbit coupling, 0.93, so a light band's mass is probably too light.", "The remaining notes are on the crystal's structure and ground state.", "The crystal lies 87 meV per atom above another structure of this formula, one from the Materials Project in space group P-3m1.", "At its size, the gap in r²SCAN is typically 20 to 40% too narrow, by our tests, and can be under half the real one."], "on_the_method": {"known_error": "These bands' gap is far from HSE06's, which our tests don't cover, and a light band's mass can then be off by a factor of two or more."}}, "run_times": {"this_property": ["r²SCAN single point with band energies, 6 runs (5 atoms, 243 k-points): from 9 s (bands at 60 k-points) to 25 s (bands at 320 k-points) on 4 vCPUs (Intel Xeon), summing to 79 s.", "BoltzTraP2, band interpolation and Boltzmann transport (5 atoms, 4 bands, 679 irreducible k-points): 26 s on 4 vCPUs (Intel Xeon).", "Together these used 7.0 vCPU-minutes."]}}